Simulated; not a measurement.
{"formula": "Hf4CuZn", "space_group": "P4/mmm", "property": "Bader charges", "method": {"name": "r²SCAN, with Bader's analysis of the density", "program": "our DFT code", "known_error": "In our tests on over 100 crystals, our DFT code's and VASP's mean charges of an element differed by 0.01 e in the median, and by about 0.3 e at most, in perchlorates, where our DFT code's match a calculation with all the electrons."}, "notes": ["A Bader charge is not an oxidation state: in a salt it's usually smaller, and in an alloy it also counts how the atoms share the space.", "Our own script averages the atoms' charges, and gives any maximum of the density on a bond between two like atoms of a non-metal or metalloid to those atoms.", "Electrons between the atoms, as in an electride, count as an atom's unless the density has a maximum there.", "The values leave out spin–orbit coupling."], "caution": "Some of these results are doubtful; see the notes after them.", "values": {"mean_charges_e": {"Hf": null, "Cu": -1.26, "Zn": -1.14}, "mean_basin_volumes_Å3": {"Hf": 18.1, "Cu": 19.1, "Zn": 20.1}, "electrons_outside_the_atoms_per_formula_unit": null}, "structure": {"cell": {"a": 3.185, "c": 11.265}, "sites": [["Hf", "2g", 0, 0, 0.3394], ["Hf", "2h", 0.5, 0.5, 0.1533], ["Cu", "1a", 0, 0, 0], ["Zn", "1d", 0.5, 0.5, 0.5]], "relaxed_in": "r²SCAN", "starting_structure": "a calculated one from the Alexandria database"}, "ground_state": {"method": "r²SCAN", "program": "our DFT code", "energy_above_hull_meV_per_atom": 2, "magnetic_order": "none"}, "notes_on_the_results": {"notes": ["The density has maxima away from the nuclei, whose 0.54 electrons per formula unit belong to no atom.", "Some are so faint that a small change of the density could remove them. Hf has +0.73 e with them and about +0.60 without, so its charge is not settled.", "The basins leave out 2% of the cell, where the density is under 0.001 electrons per bohr³ or belongs to no atom."]}, "run_times": {"this_property": ["Our DFT code, r²SCAN single point with Bader charges (6 atoms, 726 k-points): 30 s on 4 vCPUs (AMD EPYC)."]}}